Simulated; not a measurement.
{"formula": "RbPdF3", "space_group": "Pm-3m", "property": "phonon spectrum", "method": {"name": "harmonic phonons by finite displacements in r²SCAN", "program": "The DFT code for the forces and phonopy 4.13 for the interpolation, with our own scripts for the force constants and sums", "known_error": "In our tests of r²SCAN on magnetic insulators, mostly with a U, the highest optical frequency at Γ, without any longitudinal shift, was typically 1% from the measured one and at worst 35% (17 crystals), and the entropy, which lacks the spins' part, up to 22% too low (4)."}, "notes": ["The force constants are from frozen waves at 5 distinct wavevectors, on a superlattice that is at least 12 Å across.", "The LO–TO splitting is from Born charges and ε∞ found by perturbation theory with PBEsol+U, on the crystal as relaxed in PBEsol+U, with a U of 3.5 eV on Pd, so the longitudinal modes and the highest frequency are less sure than the rest.", "The optical frequencies at Γ are without the shift of the longitudinal modes.", "The sums over the modes are given whether or not the crystal survives to each temperature, and leave out anharmonicity, thermal expansion and the spins' part.", "An instability between the calculated wavevectors could be missed, as could a weak one to a uniform strain.", "The Debye temperature is that of a Debye spectrum with the same mean frequency, and can lie far from the usual one, which rests on the sound waves.", "The dispersion's lines are in the reciprocal axes of the conventional cell, and run from Γ up to the wave that doubles the primitive cell. A point with * is interpolated, which is least sure for the lowest branches, and can make a real mode imaginary. At ζ = 0 the longitudinal modes have their shift for that direction.", "The remaining notes are on the crystal's structure and ground state.", "r²SCAN can choose the wrong magnetic order, or give one to a crystal that really has none."], "caution": "The crystal's structure or ground state is in some doubt; see the notes after the results.", "structure": {"cell": {"a": 4.3}, "sites": [["Rb", "1a", 0, 0, 0], ["Pd", "1b", 0.5, 0.5, 0.5], ["F", "3c", 0, 0.5, 0.5]], "relaxed_in": "r²SCAN", "starting_structure": "a calculated one from the Materials Project"}, "values": {"has_imaginary_modes": false, "highest_frequency_cm-1": 488, "optical_frequencies_at_gamma_cm-1": [85, 85, 85, 166, 166, 166, 193, 193, 193, 431, 431, 431], "highest_longitudinal_frequency_at_gamma_cm-1": 488, "frequencies_at_zone_boundary_cm-1": {"R": [63, 63, 63, 81, 81, 81, 177, 177, 177, 210, 210, 210, 367, 367, 427], "X": [65, 65, 76, 76, 100, 130, 130, 152, 173, 185, 185, 262, 399, 430, 430], "M": [67, 67, 80, 80, 102, 133, 133, 155, 155, 199, 229, 229, 365, 414, 429]}, "dispersion_cm-1": {"(ζ, 0, 0)": {"ζ = 0": [0, 0, 0, 85, 85, 98, 166, 166, 166, 193, 193, 208, 431, 431, 488], "ζ = 1/8*": [20, 20, 47, 84, 84, 105, 164, 164, 168, 191, 191, 213, 432, 432, 478], "ζ = 1/4*": [38, 38, 80, 83, 83, 124, 154, 154, 170, 187, 187, 229, 432, 432, 451], "ζ = 3/8*": [55, 55, 79, 79, 95, 139, 139, 144, 172, 185, 185, 250, 417, 431, 431], "ζ = 1/2": [65, 65, 76, 76, 100, 130, 130, 152, 173, 185, 185, 262, 399, 430, 430]}, "(ζ, ζ, 0)": {"ζ = 0": [0, 0, 0, 85, 85, 98, 166, 166, 166, 193, 193, 208, 431, 431, 488], "ζ = 1/8*": [27, 40, 59, 84, 95, 101, 161, 162, 169, 188, 193, 215, 422, 433, 478], "ζ = 1/4*": [51, 64, 82, 84, 112, 125, 147, 151, 172, 174, 201, 227, 399, 434, 454], "ζ = 3/8*": [65, 73, 82, 88, 92, 138, 150, 151, 151, 187, 219, 231, 376, 426, 431], "ζ = 1/2": [67, 67, 80, 80, 102, 133, 133, 155, 155, 199, 229, 229, 365, 414, 429]}, "(ζ, ζ, ζ)": {"ζ = 0": [0, 0, 0, 85, 85, 98, 166, 166, 166, 193, 193, 208, 431, 431, 488], "ζ = 1/8*": [44, 44, 67, 95, 95, 98, 156, 166, 166, 190, 190, 216, 423, 423, 479], "ζ = 1/4": [68, 68, 79, 110, 110, 127, 136, 163, 163, 190, 190, 223, 403, 403, 459], "ζ = 3/8*": [78, 78, 79, 87, 87, 87, 170, 173, 173, 201, 201, 213, 379, 379, 438], "ζ = 1/2": [63, 63, 63, 81, 81, 81, 177, 177, 177, 210, 210, 210, 367, 367, 427]}}, "density_of_states": {"bin_width_cm-1": 25, "percent_of_modes": [0, 1, 12, 15, 9, 8, 14, 11, 5, 5, 1, 0, 0, 0, 1, 5, 5, 7, 2, 0]}, "mean_frequency_cm-1": 191, "mean_frequency_by_element_cm-1": {"Rb": 77, "Pd": 178, "F": 233}, "debye_temperature_of_the_mean_frequency_K": 366, "widest_gap_cm-1": 103, "branch_groups": [{"branches": 12, "range_cm-1": [0, 262], "kinetic_energy_percent": {"F": 52, "Rb": 25, "Pd": 23}}, {"branches": 3, "range_cm-1": [365, 488], "kinetic_energy_percent": {"F": 91}}], "zero_point_energy_meV_per_atom": 35.5, "vibrational_free_energy_meV_per_atom": {"50 K": 35, "100 K": 31, "200 K": 12, "298 K": -18, "600 K": -150, "1000 K": -385}, "vibrational_entropy_J_per_K_mol_atoms": {"50 K": 3.9, "100 K": 11.9, "200 K": 24.4, "298 K": 33.1, "600 K": 49.7, "1000 K": 62.3}, "isochoric_heat_capacity_J_per_K_mol_atoms": {"50 K": 7.8, "100 K": 15.0, "200 K": 20.8, "298 K": 22.8, "600 K": 24.3, "1000 K": 24.7}, "isochoric_specific_heat_at_298_K_J_per_g_K": 0.457, "mean_on_site_force_constant_N_per_m": {"Rb": 32, "Pd": 254, "F": 79}, "rms_displacement_along_one_axis_at_298_K_Å": {"Rb": 0.129, "Pd": 0.075, "F": 0.135}, "rms_displacement_along_one_axis_at_0_K_Å": {"Rb": 0.052, "Pd": 0.034, "F": 0.072}}, "ground_state": {"method": "r²SCAN", "program": "dft", "energy_above_hull_meV_per_atom": 0, "magnetic_order": "antiferromagnetic"}, "notes_on_the_results": {"notes": ["The zone's boundary is listed only where a wave doubles the cell. The softest mode there has 100% of its kinetic energy on F. F moves furthest.", "The forces are those of its calculated antiferromagnetic order at 0 K.", "The remaining notes are on the crystal's structure and ground state.", "Learned potentials relaxed some other structures of this formula and put them higher, and DFT didn't calculate them, so one may still be lower.", "Without a U, the gap in r²SCAN of a compound with moments on an open d shell can be several times too narrow."]}, "run_times": {"this_property": ["r²SCAN single point (10 atoms, 6×6×6 k-mesh, spin-polarised): 9 s on 4 vCPUs (AMD EPYC).", "r²SCAN single point, 11 runs (spin-polarised): from 9 s (10 atoms, 6×6×6 k-mesh) to 37 s (20 atoms, 108 k-points) on 16 vCPUs (AMD EPYC), summing to 3.5 min.", "PBEsol+U single point, 2 runs (10 atoms, spin-polarised): 5 s (4×4×4 k-mesh) and 8 s (6×6×6 k-mesh) on 4 vCPUs (AMD EPYC).", "PBEsol+U relaxation (10 atoms, 4×4×4 k-mesh, spin-polarised, 5 steps): 7 s on 4 vCPUs (AMD EPYC).", "PBEsol+U single point with band energies, 5 runs (10 atoms, 6×6×6 k-mesh, spin-polarised): from 10 s (bands at 19 k-points) to 12 s (bands at 31 k-points) on 4 vCPUs (AMD EPYC), summing to 54 s.", "PBEsol+U DFPT permittivity and Born charges with their ground state (10 atoms, 5×5×5 k-mesh, further k-points of its own for the field's response, spin-polarised): 15 s on 16 vCPUs (AMD EPYC).", "phonopy, phonon spectrum and thermal properties from given force constants (5 atoms): 1 s on 4 vCPUs (AMD EPYC).", "phonopy, phonon density of states from given force constants (5 atoms): 2 s on 4 vCPUs (AMD EPYC).", "phonopy, phonon dispersion from given force constants (5 atoms): 2 s on 4 vCPUs (AMD EPYC).", "Together these used 66 vCPU-minutes."]}}